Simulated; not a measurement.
{"formula": "Cs2Mg(H2P2O7)2·2H2O", "space_group": "P-1", "property": "band gap under pressure", "method": {"name": "r²SCAN, from cells of slightly less and more volume with the shape and atoms relaxed, at 0 K", "program": "dft", "known_error": "In our tests of r²SCAN on nine mostly stiff crystals without moments, the gap's dE/d ln V was on average 1.0 eV from the measured one and its dE/dP 7 meV per GPa, though a soft crystal's error per GPa can be many times that."}, "notes": ["The remaining notes are on the crystal's structure and ground state.", "The gap in r²SCAN is typically 20 to 30% too narrow, by our tests."], "structure": {"cell": {"a": 7.057, "b": 7.459, "c": 7.98, "alpha": 83.64, "beta": 68.87, "gamma": 87.53}, "sites": [["Cs", "2i", 0.4099, 0.795, 0.2207], ["Mg", "1a", 0, 0, 0], ["H", "2i", 0.1164, 0.1952, 0.6553], ["H", "2i", 0.1271, 0.3226, 0.7971], ["H", "2i", 0.2224, 0.471, 0.0489], ["H", "2i", 0.3995, 0.2498, 0.4041], ["P", "2i", 0.1277, 0.2457, 0.2612], ["P", "2i", 0.2732, 0.6958, 0.7532], ["O", "2i", 0.0797, 0.2054, 0.784], ["O", "2i", 0.1136, 0.7233, 0.6482], ["O", "2i", 0.1665, 0.1219, 0.1162], ["O", "2i", 0.1977, 0.1819, 0.4144], ["O", "2i", 0.2228, 0.4356, 0.1764], ["O", "2i", 0.2374, 0.5095, 0.854], ["O", "2i", 0.2557, 0.8487, 0.8651], ["O", "2i", 0.473, 0.7031, 0.5839]], "relaxed_in": "r²SCAN", "starting_structure": "a measured one from the Crystallography Open Database"}, "values": {"gap_slope_with_pressure_meV_per_GPa": 155, "gap_slope_with_log_volume_eV": -3.58, "least_direct_gap_slope_with_log_volume_eV": -3.25, "hydrostatic_bulk_modulus_GPa": 23.1}, "ground_state": {"method": "r²SCAN", "program": "dft", "energy_above_hull_meV_per_atom": 0, "band_gap_eV": 6.15, "magnetic_order": "none"}, "notes_on_the_results": {"notes": ["With 2% less and more volume (steps of 0.02 in ln V), and the shape and atoms relaxed, the pressure changes by +0.48 and −0.44 GPa, which is a bulk modulus of 23.1 GPa. Each 1% of volume changes a by 0.28%, b by 0.33% and c by 0.23%, and the angles too.", "The r²SCAN gap changes by +72 meV when squeezed and by −72 meV when stretched, so dE/d ln V is −3.58 eV and dE/dP is 155.4 meV per GPa.", "The least direct gap changes by +66 meV when squeezed and by −64 meV when stretched, so its dE/d ln V is −3.25 eV and its dE/dP is 141.0 meV per GPa."]}, "run_times": {"this_property": ["r²SCAN relaxation in a fixed cell, 11 runs (31 atoms, 120 k-points): from 36 s (4 steps) to 74 s (10 steps) on 16 vCPUs (AMD EPYC), summing to 9.6 min.", "r²SCAN single point with band energies, 3 runs (31 atoms, bands at 49 k-points): from 9 s to 13 s (both of those: 36 k-points) on 16 vCPUs (AMD EPYC), summing to 34 s.", "Together these used 2.7 vCPU-hours."]}}